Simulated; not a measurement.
{"formula": "Zr2Pt9Cu", "space_group": "P4/mmm", "property": "plasma frequency and Fermi velocity", "method": {"name": "r²SCAN", "program": "The DFT code and BoltzTraP2 26.3.1", "known_error": "In our tests on 28 metals, its plasma frequencies missed the measured ones by 13% in the median and were mostly too high, most of all in the magnets Fe and FeSn, at 1.7 and 2.6 times the measured."}, "notes": ["BoltzTraP2 interpolated the bands from 702 irreducible k-points. The sums over the Fermi surface are at 300 K, without spin–orbit coupling. The plasma frequency is Drude's, unscreened. All electrons are taken to have one mean free path λ, which isn't calculated. Correlations that make electrons heavier are left out."], "values": {"plasma_frequency_eV": 4.03, "rms_fermi_velocity_1e5_m_per_s": 3.6, "resistivity_times_mean_free_path_1e-16_ohm_m2": 11.9, "lowest_plasma_frequency_eV": 3.46, "highest_plasma_frequency_eV": 4.29, "resistivity_times_mean_free_path_along_best_axis_1e-16_ohm_m2": 10.4, "resistivity_times_mean_free_path_along_worst_axis_1e-16_ohm_m2": 16.8}, "structure": {"cell": {"a": 3.985, "c": 11.833}, "sites": [["Zr", "2g", 0, 0, 0.3245], ["Pt", "1c", 0.5, 0.5, 0], ["Pt", "2e", 0, 0.5, 0.5], ["Pt", "2h", 0.5, 0.5, 0.3305], ["Pt", "4i", 0, 0.5, 0.1601], ["Cu", "1a", 0, 0, 0]], "relaxed_in": "r²SCAN", "starting_structure": "a calculated one from the Alexandria database"}, "ground_state": {"method": "r²SCAN", "program": "dft", "energy_above_hull_meV_per_atom": 5, "magnetic_order": "none"}, "notes_on_the_results": {"notes": ["The plasma frequency is 4.29 eV in the ab plane and 3.46 along c, with a root mean square of 4.03. On their own k-mesh, these sums have 0.75 states per eV and atom at the Fermi level.", "The resistivity times λ is 10.4 × 10⁻¹⁶ Ω m² in the ab plane and 16.8 along c, with a harmonic mean of 11.9."]}, "run_times": {"this_property": ["r²SCAN single point with band energies (12 atoms, 256 k-points, bands at 50 k-points): 21 s on 4 vCPUs (AMD EPYC).", "r²SCAN single point with band energies, 6 runs (12 atoms, 256 k-points): from 17 s (bands at 288 k-points) to 39 s (bands at 320 k-points) on 16 vCPUs, summing to 2.7 min.", "BoltzTraP2, band interpolation and Boltzmann transport, 4 runs (12 atoms): from 4 s (8 bands, 50 irreducible k-points) to 7 s (9 bands, 702 irreducible k-points) on 4 vCPUs (AMD EPYC), summing to 20 s.", "Together these used 46 vCPU-minutes."]}}